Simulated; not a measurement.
{"material": "amorphous SiO₂/largely crystalline HfO₂ with an oxide layer of 75% Sr and 25% Y", "family": "dipole layers between amorphous silica and largely crystalline hafnia", "design": {"dopant": "Y", "codopant": "Sr", "share": 75}, "added_cations_1e14_per_cm2": {"Sr": 5.44, "Y": 1.81}, "method": "Learned potentials made this structure. NEP89 quenched the two films, and PET-MAD relaxed them, and then, with every mass set to 25 u, melted the middle of the stack at 5000 K, held it at 3200 K for 4.5 ps, cooled it to 1400 K in 9 ps and then to 100 K, and relaxed it. r²SCAN at 500 eV (PAW, Γ point, dipole correction) then relaxed it for up to 12 steps, towards 0.12 eV/Å. Atoms tagged 0 stayed where the potentials put them, and those tagged 2 moved as one body. The undoped stacks' and crystalline oxides' values were calculated beforehand in the DFT code, with the same PAW files. A threshold shift is the vacuum step of a blank, which is the same stack with a layer of HfO₂, less this stack's.", "check_against_measurements": "This method missed its check: for six elements, differences between mean shifts were 0.32 V off, where 0.25 was allowed and predicting no change gives 0.44. That supports a large change's direction, and not its size. The other quantities are unchecked. Measured with Sr alone, in other stacks: the most negative of five caps of unknown dose (Kirsch et al., Applied Physics Letters, 2008), whose shifts were 0.25 to 0.6 V in size (Sivasubramani et al., VLSI Symposium 2007). Measured with Y alone, in other stacks: −0.14 V for 0.1 nm of its oxide, and −0.22 V for 0.7 nm (Zheng et al., IEEE Transactions on Electron Devices, 2022).", "limits": "There is no silicon channel, gate metal or fixed charge, and the layer was put at the interface by hand. The potentials have no explicit long-range electrostatics. PET-MAD's energies favour large dipoles more than r²SCAN's do, so it probably exaggerates differences between layers. The slab's free faces can set its gap. The melt's height is fixed by an assumed volume for each oxide, which the added thickness mostly repeats.", "note": "This is one small glass. Its step scatters from glass to glass by 0.6 to 1.2 V, depending on the layer, so only the mean of many is a prediction. A state's shares are as the DFT code divides it among the atoms, and another division would give other shares.", "zero_of_the_shifts": "The blank only adds HfO₂ to HfO₂, which should shift nothing, yet its vacuum step lies 0.26 ± 0.05 V from that of the stack with no layer, for an unknown cause. So the zero of these shifts is unsure by about that much, and those from the blank were mostly more negative than the measured ones.", "threshold_shift_of_all_cells_V": {"mean": -1.021, "standard_error": 0.069, "cells": 126, "mean_from_the_stack_with_no_layer": -0.76}, "r2SCAN": {"vacuum_step_hafnia_less_silica_eV": 1.786, "slab_gap_eV": 2.437, "highest_filled_state_shares": {"O": 0.94, "Si": 0.0, "Hf": 0.05, "Sr": 0.0, "Y": 0.0}, "lowest_empty_state_shares": {"O": 0.66, "Si": 0.21, "Hf": 0.0, "Sr": 0.12, "Y": 0.0}, "threshold_shift_V": -2.24, "largest_force_left_eV_per_angstrom": 0.098, "dopants": {"Sr": {"effective_coordination_number": 4.59, "oxygen_bond_angstrom": 2.534, "share_of_its_oxygens_on_Si": 0.52, "share_of_its_oxygens_on_Hf": 0.67}, "Y": {"effective_coordination_number": 5.73, "oxygen_bond_angstrom": 2.276, "share_of_its_oxygens_on_Si": 0.33, "share_of_its_oxygens_on_Hf": 0.75}}, "Si_O_Si_bridges": 42, "oxygens_on_one_Si": 12, "O_O_bonds": 0}, "structure_from_the_learned_potentials": {"cell_angstrom": [10.5, 10.5, 29.0], "elements": "O O Si Si Si O O O Si O O Si O O Si O Si O Si Si O O O O O Si O Si O O O O Si O Si Si O O Si O O O O Si O O O O O O Si O O Si O O O O O O Si O Si O Si Si O O O Si Si O O O O O O O Hf O O Hf O Hf O Hf Hf O Hf O Hf Hf O O Hf O O O Hf O O O O O O Hf O O Hf O O Hf O O Hf O Hf O Hf O Hf Hf Hf O Hf O Hf O O O Hf O O O O O O O O O Hf O O Hf Sr Sr Sr O O O Sr O O Y O O Sr Sr Y O O", "tags": "11100011100110011011101000011110000000100010011110101111001111101011100022111121112122111221121122212221122111211111211112212211121212112211111211111111111111111", "positions_angstrom": [[4.159, 9.155, 10.267], [9.604, 0.838, 10.375], [0.94, 6.516, 10.794], [5.177, 0.056, 6.764], [10.236, 8.836, 7.15], [8.065, 0.122, 8.463], [4.01, 2.223, 14.973], [1.837, 10.287, 10.368], [7.806, 3.38, 16.013], [1.141, 4.42, 7.543], [4.697, 5.555, 5.583], [1.212, 3.358, 11.455], [9.022, 2.392, 15.631], [2.021, 5.082, 5.179], [1.091, 3.98, 5.977], [1.98, 7.68, 11.269], [6.712, 0.354, 12.379], [6.965, 6.523, 6.727], [9.117, 10.032, 9.571], [4.771, 4.858, 9.421], [1.074, 6.409, 9.197], [5.476, 10.496, 8.327], [8.146, 6.746, 9.175], [4.266, 1.364, 6.365], [8.49, 2.088, 6.734], [3.159, 6.142, 5.709], [2.283, 10.496, 5.393], [4.901, 0.02, 9.837], [1.305, 5.026, 11.381], [1.498, 2.48, 10.081], [4.726, 6.166, 10.299], [9.384, 10.019, 6.354], [2.674, 8.983, 5.907], [4.204, 9.258, 6.484], [2.622, 1.268, 6.377], [8.585, 3.684, 6.39], [8.774, 4.814, 7.571], [2.877, 6.382, 7.296], [2.285, 1.165, 9.563], [6.706, 0.15, 6.158], [2.934, 7.616, 5.025], [1.292, 8.655, 6.739], [0.266, 0.62, 12.908], [8.154, 0.487, 6.885], [1.854, 2.555, 5.799], [8.411, 8.993, 10.566], [3.156, 4.53, 9.113], [8.123, 1.202, 12.365], [5.433, 3.692, 10.365], [9.471, 7.399, 6.957], [5.545, 1.812, 14.835], [7.084, 4.106, 5.8], [5.241, 7.192, 13.398], [9.739, 1.336, 11.97], [6.178, 0.427, 10.811], [7.75, 7.365, 14.382], [10.009, 3.853, 5.544], [5.543, 4.683, 7.947], [3.143, 9.533, 12.648], [9.912, 6.886, 11.181], [8.439, 7.358, 10.649], [7.345, 7.003, 11.765], [2.75, 9.137, 11.14], [2.164, 1.002, 7.937], [6.792, 7.701, 13.155], [2.068, 5.464, 8.36], [10.127, 2.939, 11.776], [3.872, 1.268, 9.926], [6.545, 3.156, 14.939], [8.352, 6.4, 7.589], [6.032, 5.204, 6.473], [10.206, 9.215, 8.73], [9.364, 3.415, 22.33], [1.859, 10.276, 21.711], [1.912, 1.864, 20.187], [9.858, 3.324, 18.336], [10.492, 8.93, 16.089], [0.826, 0.481, 18.302], [3.301, 8.676, 22.16], [0.888, 4.491, 15.475], [9.234, 1.688, 20.24], [1.475, 10.045, 16.611], [9.943, 8.759, 23.975], [5.89, 3.892, 21.112], [1.889, 1.681, 23.636], [3.07, 1.639, 21.973], [9.683, 10.349, 19.52], [4.869, 5.696, 21.091], [7.438, 2.031, 19.09], [4.118, 3.458, 22.126], [8.676, 1.496, 22.126], [2.373, 10.288, 19.59], [3.06, 8.407, 20.219], [6.8, 4.832, 22.871], [5.821, 10.362, 21.032], [5.511, 3.232, 19.368], [9.755, 7.109, 22.089], [7.202, 7.822, 23.901], [5.926, 6.696, 22.95], [4.1, 5.267, 17.208], [9.87, 10.251, 21.835], [1.494, 3.631, 21.837], [1.97, 8.727, 23.79], [6.766, 1.926, 21.227], [8.587, 0.601, 18.056], [0.616, 7.002, 23.55], [1.713, 6.891, 21.851], [6.141, 0.5, 18.906], [8.795, 5.122, 18.626], [2.379, 5.236, 19.968], [1.882, 5.106, 23.859], [5.407, 9.686, 17.405], [0.3, 5.746, 17.781], [4.855, 8.367, 15.927], [0.333, 2.966, 16.539], [7.97, 9.394, 20.289], [8.709, 5.319, 22.091], [7.422, 6.946, 21.395], [1.057, 3.632, 19.704], [9.215, 7.116, 19.017], [0.834, 6.903, 19.543], [3.013, 5.252, 22.151], [0.501, 3.464, 23.531], [6.875, 6.003, 18.454], [8.372, 8.619, 22.496], [9.885, 1.499, 23.818], [3.64, 8.213, 14.414], [10.198, 5.155, 20.306], [7.13, 3.085, 17.441], [7.369, 10.412, 22.494], [7.334, 7.834, 19.144], [9.906, 5.29, 23.871], [1.161, 1.331, 15.694], [5.386, 8.467, 21.713], [7.817, 4.271, 20.285], [5.35, 8.383, 18.959], [3.931, 6.842, 23.211], [4.297, 0.1, 22.398], [4.056, 0.728, 20.194], [2.489, 6.76, 15.029], [2.19, 5.576, 16.758], [7.246, 8.688, 17.283], [5.983, 0.703, 15.946], [0.677, 10.349, 23.424], [4.169, 2.597, 17.643], [4.218, 4.975, 12.263], [7.307, 2.575, 9.803], [8.353, 4.911, 16.227], [0.602, 8.896, 19.619], [2.738, 9.838, 15.072], [9.932, 6.661, 15.378], [2.328, 2.967, 12.524], [2.291, 7.162, 18.037], [4.177, 6.531, 19.12], [5.712, 1.213, 13.298], [3.329, 10.166, 17.732], [8.49, 10.283, 15.811], [6.219, 6.33, 16.148], [2.334, 1.097, 13.784], [1.937, 3.532, 17.773], [6.816, 9.36, 12.944]]}, "structure_after_r2SCAN": {"cell_angstrom": [10.5, 10.5, 29.0], "elements": "O O Si Si Si O O O Si O O Si O O Si O Si O Si Si O O O O O Si O Si O O O O Si O Si Si O O Si O O O O Si O O O O O O Si O O Si O O O O O O Si O Si O Si Si O O O Si Si O O O O O O O Hf O O Hf O Hf O Hf Hf O Hf O Hf Hf O O Hf O O O Hf O O O O O O Hf O O Hf O O Hf O O Hf O Hf O Hf O Hf Hf Hf O Hf O Hf O O O Hf O O O O O O O O O Hf O O Hf Sr Sr Sr O O O Sr O O Y O O Sr Sr Y O O", "tags": "11100011100110011011101000011110000000100010011110101111001111101011100022111121112122111221121122212221122111211111211112212211121212112211111211111111111111111", "positions_angstrom": [[4.103, 9.203, 10.221], [9.579, 0.847, 10.366], [0.895, 6.56, 10.755], [5.177, 0.056, 6.764], [10.236, 8.836, 7.15], [8.065, 0.122, 8.463], [3.902, 2.384, 14.845], [1.79, 10.336, 10.346], [7.642, 3.528, 15.908], [1.141, 4.42, 7.543], [4.697, 5.555, 5.583], [1.138, 3.397, 11.401], [8.871, 2.544, 15.551], [2.021, 5.082, 5.179], [1.091, 3.98, 5.977], [1.922, 7.736, 11.224], [6.636, 0.411, 12.353], [6.965, 6.523, 6.727], [9.109, 10.037, 9.568], [4.766, 4.866, 9.433], [1.064, 6.429, 9.158], [5.476, 10.496, 8.327], [8.118, 6.744, 9.165], [4.266, 1.364, 6.365], [8.49, 2.088, 6.734], [3.159, 6.142, 5.709], [2.283, 10.496, 5.393], [4.871, 0.065, 9.824], [1.225, 5.058, 11.315], [1.428, 2.519, 10.019], [4.686, 6.186, 10.287], [9.384, 10.019, 6.354], [2.674, 8.983, 5.907], [4.204, 9.258, 6.484], [2.622, 1.268, 6.377], [8.585, 3.684, 6.39], [8.774, 4.814, 7.571], [2.877, 6.382, 7.296], [2.255, 1.206, 9.56], [6.706, 0.15, 6.158], [2.934, 7.616, 5.025], [1.292, 8.655, 6.739], [0.23, 0.66, 12.869], [8.154, 0.487, 6.885], [1.854, 2.555, 5.799], [8.378, 9.007, 10.545], [3.155, 4.528, 9.102], [8.067, 1.241, 12.329], [5.436, 3.726, 10.382], [9.471, 7.399, 6.957], [5.435, 1.95, 14.75], [7.084, 4.106, 5.8], [5.126, 7.245, 13.331], [9.688, 1.364, 11.954], [6.146, 0.483, 10.776], [7.609, 7.45, 14.35], [10.009, 3.853, 5.544], [5.543, 4.683, 7.947], [3.11, 9.612, 12.601], [9.867, 6.914, 11.142], [8.385, 7.382, 10.643], [7.279, 7.024, 11.74], [2.708, 9.189, 11.114], [2.164, 1.002, 7.937], [6.673, 7.753, 13.111], [2.068, 5.464, 8.36], [10.046, 2.973, 11.708], [3.842, 1.317, 9.906], [6.429, 3.298, 14.765], [8.352, 6.4, 7.589], [6.032, 5.204, 6.473], [10.206, 9.215, 8.73], [9.168, 3.641, 22.245], [1.662, 10.502, 21.626], [1.713, 2.092, 20.097], [9.653, 3.525, 18.254], [10.298, 9.079, 16.042], [0.634, 0.704, 18.196], [3.105, 8.902, 22.075], [0.692, 4.609, 15.431], [9.03, 1.902, 20.155], [1.293, 10.172, 16.57], [9.746, 8.986, 23.89], [5.696, 4.111, 21.047], [1.693, 1.907, 23.551], [2.874, 1.866, 21.888], [9.469, 10.56, 19.445], [4.678, 5.922, 21.01], [7.242, 2.27, 18.998], [3.922, 3.684, 22.041], [8.479, 1.723, 22.04], [2.175, 10.515, 19.516], [2.858, 8.619, 20.128], [6.603, 5.058, 22.786], [5.625, 10.597, 20.962], [5.338, 3.491, 19.281], [9.559, 7.336, 22.004], [7.005, 8.049, 23.816], [5.73, 6.922, 22.864], [3.921, 5.435, 17.143], [9.673, 10.477, 21.75], [1.297, 3.858, 21.752], [1.774, 8.954, 23.705], [6.562, 2.144, 21.128], [8.399, 0.833, 17.978], [0.419, 7.228, 23.465], [1.516, 7.118, 21.766], [5.92, 0.734, 18.799], [8.637, 5.337, 18.564], [2.188, 5.454, 19.878], [1.685, 5.333, 23.774], [5.248, 9.852, 17.371], [0.111, 5.939, 17.723], [4.702, 8.51, 15.863], [0.173, 3.076, 16.499], [7.757, 9.632, 20.192], [8.512, 5.546, 22.006], [7.221, 7.182, 21.287], [0.857, 3.854, 19.647], [9.039, 7.341, 18.965], [0.655, 7.133, 19.484], [2.816, 5.478, 22.066], [0.305, 3.69, 23.446], [6.723, 6.189, 18.37], [8.175, 8.845, 22.411], [9.688, 1.725, 23.733], [3.505, 8.3, 14.375], [10.014, 5.38, 20.242], [6.877, 3.207, 17.282], [7.172, 10.639, 22.409], [7.142, 7.994, 19.141], [9.709, 5.516, 23.786], [1.043, 1.459, 15.622], [5.189, 8.694, 21.628], [7.634, 4.486, 20.203], [5.166, 8.564, 18.899], [3.734, 7.069, 23.126], [4.1, 0.326, 22.313], [3.85, 0.963, 20.104], [2.369, 6.823, 14.918], [2.007, 5.709, 16.716], [7.069, 8.885, 17.256], [5.837, 0.838, 15.852], [0.48, 10.575, 23.339], [3.968, 2.682, 17.68], [4.158, 4.993, 12.335], [7.389, 2.668, 10.006], [8.16, 5.058, 16.138], [0.415, 9.125, 19.507], [2.518, 9.882, 15.005], [9.767, 6.795, 15.347], [2.267, 3.017, 12.446], [2.101, 7.352, 17.928], [3.973, 6.728, 19.043], [5.632, 1.298, 13.224], [3.155, 10.345, 17.656], [8.306, 10.425, 15.802], [6.039, 6.447, 16.118], [2.251, 1.188, 13.792], [1.751, 3.721, 17.711], [6.705, 9.404, 12.862]]}, "run_times": ["melt and quench of 2 cells with the learned potential PET-MAD, 64 runs (161 atoms): 2,506 to 7,075 s each on 4 vCPUs (AMD EPYC, Intel Xeon).", "r²SCAN relaxation, 128 runs (161 atoms): 135 to 1,122 s each on 16 vCPUs (AMD EPYC, Intel Xeon).", "HSE06 single point, 4 runs (161 atoms): 545 to 1,214 s each on 16 vCPUs (AMD EPYC, Intel Xeon)."]}